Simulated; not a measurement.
{"material": "amorphous Hf₄₇Zr₃₁Ti₂₂ oxide", "family": "amorphous high-κ oxides", "design": {"base": "Hf", "second": "Ti", "second_percent": 22, "third": "Zr", "third_percent": 31, "fourth": null, "fourth_percent": 0, "nitrogen": 0}, "nominal_atomic_percent": {"Hf": 15.67, "O": 66.67, "Ti": 7.33, "Zr": 10.33}, "method": "One cell of this glass, which learned potentials quenched from the melt and DFT then relaxed. One cell's values scatter about the glass's. Springs kept the hot anions from pairing. So fast a quench leaves more disorder than a real glass has, and the composition may really crystallise or unmix. VASP then calculated the cells in r²SCAN+rVV10 at one k-point, without spin. A cell counts as relaxed if no force is over 0.15 eV/Å. A learned potential proposes how the ions follow a strain or a field, and directions in which it slides are pinned. That can leave one cell's modulus a fifth too high. The moduli are Voigt's averages, an upper bound. Neighbours are counted within 1.32 times the cation's usual distance to its three nearest anions, and their means are over the cations. The mean bond length averages each kind of bond's median. The formation energy is from the elements' crystals and molecules, whose runs had their own cutoff and k-meshes, with no correction. The electrons' responses are plain r²SCAN's. The spectrum is of independent electrons on a finer mesh, with the empty bands raised by HSE06's shift. Tauc's line is fitted where α is 30,000 to 200,000 per cm, and no gap is given where it ends well below the cells' lowest transitions. The index is at 633 nm, from ε∞ in a finite field, with that spectrum's dispersion.", "check_against_measurements": {"summary": "Against measurements on dense films and bulk glasses of oxides and oxynitrides, this method's mean error, and its root-mean-square error in a change, were: density 1% low and 5% (45 cases); Young's modulus 18% low and 21% (29 cases); index 1% high and 3% (34 cases); dielectric constant κ 3% low and 37% (76 cases); Tauc gap 13% low and 23% (31 cases, and 1 with no value). Over amorphous materials of all sorts, they were 1% high and 2% for 50 bond lengths, and 1% high and 13% for 53 coordination numbers. No formation energy or thermal conductivity was compared.", "properties": {"density": {"bar": "met", "least_change_taken_as_resolved": "12%"}, "Young's modulus": {"bar": "missed, with an error in a change of 21% (23% among films), against a bar of 11% and 64% for predicting no change", "least_change_taken_as_resolved": "26%"}, "refractive index": {"bar": "missed, with an error in a change of 4.1% among films, against a bar of 3.5% and 19% for predicting no change", "least_change_taken_as_resolved": "7%"}, "dielectric constant κ": {"bar": "missed, with an error in a change of 37% (45% among films), against a bar of 15% and 90% for predicting no change", "least_change_taken_as_resolved": "57%"}, "Tauc gap": {"bar": "missed, with an error in a change of 23%, against a bar of 9% and 39% for predicting no change", "least_change_taken_as_resolved": "26%"}, "mean bond length": {"bar": "missed, with an error in a change of 2.7% among films, against a bar of 2% and 22% for predicting no change", "least_change_taken_as_resolved": "4%"}, "mean coordination number": {"bar": "missed, with an error in a change of 13% (15% among films), against a bar of 10% and 69% for predicting no change", "least_change_taken_as_resolved": "17%"}}}, "known_limit": "In the comparison with measurements, five of nine films with much La or Zr had a calculated κ of 1.6 to 1.8 times the measured one, though two of LaLuO₃ had a third too little. So a rise in κ that comes from adding either may not be real.", "atoms_in_the_cell": {"Hf": 16, "O": 66, "Ti": 7, "Zr": 10}, "density_g_per_cm3": 7.086, "youngs_modulus_gpa": 140.646, "mean_coordination": 6.394, "mean_bond_length_angstrom": 2.103, "formation_energy_ev_per_atom": -3.615, "static_dielectric_constant": 21.399, "refractive_index": 2.178, "tauc_gap_ev": 4.504, "bulk_modulus_gpa": 135.889, "shear_modulus_gpa": 52.974, "electronic_dielectric_constant": 4.568, "hse06_gap_between_levels_at_gamma_ev": 4.45, "failures": [], "structure_from_the_learned_potential": {"cubic_cell_side_angstrom": 10.672, "positions_angstrom": {"Hf": [[8.314, 4.445, 3.1], [4.201, 0.5, 1.253], [4.024, 7.782, 6.362], [7.675, 9.651, 1.346], [6.838, 1.662, 3.204], [9.844, 9.088, 6.764], [4.357, 1.966, 8.928], [1.443, 3.062, 9.496], [1.841, 9.209, 9.192], [7.674, 7.769, 4.704], [7.201, 6.676, 8.253], [3.643, 4.492, 6.735], [9.251, 3.453, 7.551], [2.848, 7.464, 1.566], [4.383, 1.729, 4.953], [5.167, 9.468, 9.171]], "O": [[1.7, 7.797, 10.646], [0.536, 10.281, 7.901], [3.843, 3.724, 4.772], [4.621, 7.133, 2.888], [8.257, 0.141, 2.918], [5.274, 5.403, 8.033], [5.921, 10.527, 2.236], [5.695, 8.416, 5.128], [7.18, 2.777, 1.486], [2.613, 8.282, 5.029], [0.302, 7.523, 6.135], [0.33, 7.776, 8.543], [4.536, 2.606, 6.97], [7.211, 5.949, 4.161], [1.832, 6.067, 2.583], [5.69, 3.288, 9.789], [7.916, 5.738, 1.545], [4.598, 5.979, 5.621], [0.148, 9.74, 10.327], [10.587, 2.08, 8.293], [1.355, 8.537, 2.793], [8.144, 0.507, 0.037], [8.518, 2.99, 9.704], [1.072, 3.38, 3.263], [2.429, 1.447, 8.445], [1.73, 3.558, 6.746], [6.884, 8.267, 2.747], [7.885, 2.042, 7.105], [9.522, 8.066, 4.152], [0.36, 0.599, 2.941], [2.671, 0.746, 2.488], [3.755, 9.235, 2.039], [5.355, 4.94, 1.888], [1.559, 3.926, 0.706], [8.758, 2.524, 3.74], [3.154, 1.96, 0.21], [6.589, 3.601, 4.023], [6.294, 8.666, 0.045], [8.231, 7.609, 6.712], [6.335, 1.016, 5.147], [10.423, 2.255, 5.693], [8.439, 10.139, 5.588], [2.759, 6.327, 7.469], [8.08, 4.917, 8.132], [2.47, 1.187, 5.245], [6.613, 5.779, 10.13], [10.034, 4.786, 6.252], [3.497, 9.948, 10.251], [5.648, 0.287, 7.87], [0.419, 10.275, 5.418], [8.777, 7.002, 9.566], [0.085, 4.6, 8.907], [3.321, 3.951, 8.987], [5.693, 8.007, 7.899], [10.484, 6.101, 0.611], [0.399, 1.712, 0.025], [9.185, 8.456, 1.088], [4.831, 1.942, 2.967], [4.205, 6.532, 0.14], [8.557, 10.207, 8.089], [5.568, 0.829, 10.306], [10.15, 5.307, 3.666], [9.616, 3.919, 1.467], [1.62, 5.532, 5.263], [3.384, 9.059, 7.877], [4.161, 10.32, 4.365]], "Ti": [[7.232, 0.459, 6.793], [4.847, 5.037, 9.711], [10.272, 7.786, 10.502], [0.526, 4.852, 1.9], [7.093, 2.167, 10.525], [5.124, 9.015, 3.387], [0.639, 4.018, 5.035]], "Zr": [[1.206, 1.261, 6.761], [5.161, 5.006, 3.849], [9.796, 0.533, 9.492], [6.093, 6.704, 1.305], [2.091, 10.07, 3.961], [8.8, 5.046, 10.47], [1.362, 1.996, 1.768], [0.678, 7.147, 4.141], [0.783, 6.025, 7.378], [9.638, 0.767, 4.275]]}}, "structure_relaxed_by_dft": {"cubic_cell_side_angstrom": 10.653, "positions_angstrom": {"Hf": [[7.973, 4.42, 2.879], [4.268, 0.466, 1.322], [3.994, 7.78, 6.376], [7.719, 9.627, 1.383], [6.79, 1.615, 3.272], [9.874, 9.043, 6.795], [4.324, 1.913, 9.023], [1.401, 3.198, 9.336], [1.872, 9.246, 9.173], [7.686, 7.724, 4.708], [7.172, 6.692, 8.236], [3.666, 4.496, 6.878], [9.132, 3.464, 7.507], [2.859, 7.395, 1.571], [4.386, 1.803, 5.013], [5.197, 9.469, 9.169]], "O": [[1.793, 7.81, 10.593], [0.554, 10.302, 7.892], [3.767, 3.757, 4.885], [4.583, 6.972, 2.951], [8.293, 0.181, 2.925], [5.237, 5.412, 8.091], [5.975, 10.507, 2.311], [5.693, 8.38, 5.127], [7.17, 2.717, 1.547], [2.583, 8.267, 5.03], [0.281, 7.475, 6.075], [0.339, 7.803, 8.484], [4.511, 2.581, 7.04], [7.204, 5.876, 4.233], [1.743, 6.034, 2.537], [5.735, 3.229, 9.801], [8.039, 5.949, 1.488], [4.66, 5.97, 5.731], [0.183, 9.751, 10.302], [10.513, 2.111, 8.201], [1.453, 8.533, 2.768], [8.184, 0.479, 0.07], [8.476, 2.905, 9.626], [1.031, 3.387, 3.104], [2.396, 1.484, 8.452], [1.711, 3.807, 7.226], [6.877, 8.232, 2.76], [7.947, 1.969, 6.909], [9.505, 8.012, 4.041], [0.382, 0.711, 3.008], [2.564, 0.46, 2.286], [3.999, 9.062, 1.846], [5.875, 4.88, 2.091], [1.539, 3.955, 0.605], [8.692, 2.617, 3.762], [3.253, 1.976, 0.304], [6.4, 3.468, 4.166], [6.352, 8.653, 0.037], [8.231, 7.576, 6.702], [6.27, 0.903, 5.163], [10.539, 2.35, 5.587], [8.427, 10.032, 5.56], [2.724, 6.365, 7.381], [7.945, 4.889, 8.136], [2.508, 1.201, 5.276], [6.631, 5.771, 10.144], [9.878, 4.802, 6.23], [3.524, 10.06, 10.161], [5.689, 0.307, 7.898], [0.393, 10.292, 5.446], [8.747, 7.064, 9.497], [10.536, 4.646, 8.911], [3.394, 3.926, 9.101], [5.671, 8.009, 7.876], [10.507, 6.116, 0.508], [0.451, 1.753, 10.593], [9.229, 8.462, 1.077], [4.729, 1.883, 2.975], [4.238, 6.34, 0.3], [8.559, 10.18, 8.08], [5.627, 0.788, 10.339], [9.992, 5.276, 3.545], [9.498, 3.938, 1.347], [1.438, 5.387, 5.166], [3.4, 9.083, 7.848], [4.11, 10.287, 4.254]], "Ti": [[7.24, 0.376, 6.763], [4.903, 4.96, 9.773], [10.28, 7.803, 10.426], [0.451, 4.824, 1.791], [7.118, 2.111, 10.54], [5.107, 8.967, 3.407], [0.256, 4.102, 4.724]], "Zr": [[1.202, 1.293, 6.771], [5.116, 5.037, 3.979], [9.799, 0.575, 9.469], [6.149, 6.737, 1.329], [2.029, 10.092, 3.988], [8.798, 5.086, 10.357], [1.457, 1.984, 1.647], [0.663, 7.14, 4.076], [0.745, 5.929, 7.29], [9.617, 0.842, 4.298]]}}, "run_times": ["melt and quench on the learned potential PET-MAD-S 1.6 (with VASP's single points, to correct its pressure), 6 runs (99 to 102 atoms): 7,498 to 9,341 s each on 4 vCPUs (AMD EPYC).", "r²SCAN+rVV10 relaxation in VASP, 6 runs (99 to 102 atoms): 521 to 7,362 s each on 16 vCPUs (AMD EPYC, Intel Xeon).", "r²SCAN response to a field in VASP, 4 runs (99 to 102 atoms): 1,019 to 2,091 s each on 16 vCPUs (AMD EPYC, Intel Xeon).", "r²SCAN+rVV10 force constants in VASP, 4 runs (99 to 102 atoms): 633 to 1,282 s each on 16 vCPUs (AMD EPYC, Intel Xeon).", "r²SCAN+rVV10 elastic constants in VASP, 6 runs (99 to 102 atoms): 1,131 to 3,731 s each on 16 vCPUs (AMD EPYC, Intel Xeon).", "HSE06 levels in VASP, 4 runs (99 to 102 atoms): 181 to 381 s each on 16 vCPUs (AMD EPYC, Intel Xeon).", "r²SCAN optical spectrum in VASP, 4 runs (99 to 102 atoms): 886 to 1,163 s each on 16 vCPUs (AMD EPYC, Intel Xeon)."]}